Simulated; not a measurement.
{"formula": "EuNpO3", "space_group": "Pnma", "property": "magnetic ground state among collinear orders", "method": {"name": "r²SCAN", "program": "dft", "known_error": "On compounds of Ce, Yb and the actinides in our tests, it told rightly whether a magnet has a net moment or is an antiferromagnet in 29 of 41, and gave moments to 30 of 43 that have no magnetic order."}, "notes": ["The moments are spins alone, and a site's is that within a sphere whose radius is about 0.4 of its atom's shortest bond.", "A label such as O1 counts that element's sites, in the structure's order.", "The values with spin–orbit coupling rest on a further run, with no atom moved and the spins started along c. All the others leave it out. A small change in an actinide's spin doesn't show that the coupling matters little.", "r²SCAN can make the volume of a compound of divalent Eu 5% too small.", "A partly filled 5f shell has several states in r²SCAN, and a calculation can end in one that is up to 0.1 eV per atom above the lowest, with another gap and another ranking of the magnetic orders.", "The moments on neptunium are the spins alone, without the orbital moment, which opposes the spin and is usually as large or larger. The real moments on neptunium, and their order, may be quite different, or they may vanish.", "The ground state's two gaps alone don't show whether spin–orbit coupling has inverted the bands.", "With spin–orbit coupling a gap in r²SCAN is usually too narrow, unless the bands are inverted, so it needn't be nearer the real one than the gap without."], "caution": "Some of these results are doubtful; see the notes after them.", "structure": {"cell": {"a": 6.137, "b": 8.555, "c": 5.939}, "sites": [["Eu", "4c", 0.0517, 0.25, 0.4826], ["Np", "4a", 0, 0, 0], ["O", "4c", 0.4467, 0.25, 0.6231], ["O", "8d", 0.1993, 0.5667, 0.6974]], "relaxed_in": "r²SCAN", "starting_structure": "a calculated one from the Materials Project"}, "values": {"magnetic_order": "ferromagnetic", "kind_of_order_is_decided_in_this_method": true, "net_moment_μB_per_formula_unit": 10.0, "magnetisation_T": 1.5, "site_moments_μB": {"Eu": 6.61, "Np": 2.73, "O1": -0.05, "O2": -0.05}, "with_spin_orbit": {"sizes_of_spin_moments_μB": {"Eu": 6.58, "Np": 2.59}, "net_spin_moment_μB_per_formula_unit": 9.84}, "without_it_on_the_same_k_points": {"sizes_of_spin_moments_μB": {"Eu": 6.61, "Np": 2.73}, "net_spin_moment_μB_per_formula_unit": 10.0}, "list_of_orders": [{"order": "parallel spins", "energy_meV_per_magnetic_atom": 0}, {"order": "spins opposed in 1/6 of the Np–Np pairs at 4.27 Å, none at 5.94 Å and none at 6.14 Å", "energy_meV_per_magnetic_atom": 11.9}, {"order": "spins opposed in 1/3 of the Np–Np pairs at 4.27 Å, all at 5.94 Å and none at 6.14 Å", "energy_meV_per_magnetic_atom": 13.7}, {"order": "spins opposed in 1/3 of the Np–Np pairs at 4.27 Å, all at 5.94 Å and all at 6.14 Å", "energy_meV_per_magnetic_atom": 18.5}, {"order": "spins opposed in all of the Np–Np pairs at 4.27 Å, none at 5.94 Å and none at 6.14 Å", "energy_meV_per_magnetic_atom": 27}, {"order": "Eu opposed to Np", "energy_meV_per_magnetic_atom": 45}]}, "ground_state": {"method": "r²SCAN", "program": "dft", "energy_above_hull_meV_per_atom": 11}, "notes_on_the_results": {"notes": ["By their coarse meshes of k-points, the list's energies can be several meV off.", "One compound that might be among its lowest competing phases, Eu₅Np₃O₁₂ (structure by analogy, space group P-62m, with 20 atoms in its primitive cell), went uncalculated, so the energy above the hull may be too low.", "The pairs of Np spins that O bridges at over 140° are Np–O–Np at 4.27 Å (143°).", "This is the lowest state found from 13 collinear starts. The list's distances and energies, per Eu or Np atom, are from rougher runs with fewer k-points, on the structure relaxed from parallel spins. With the two compared states relaxed and with the full k-points, the best other state lies 11.4 meV per Eu or Np atom higher. The list leaves out further states, from +23 up.", "r²SCAN puts europium's filled 4f states too high, so the real gap may be much wider than r²SCAN's. r²SCAN puts the filled 5f levels of neptunium too high and the empty ones too low, so the real gap may be much wider than r²SCAN's, as it was by 1.5 to 2 eV in our tests of three dioxides."]}}